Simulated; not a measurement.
{"formula": "Y2Cu3Ga6", "space_group": "P-62m", "property": "optical response and colour of a metal", "method": {"name": "r²SCAN", "program": "dft", "known_error": "In our tests on 21 metals, its reflectance near 633 nm missed the measured one by 4 percentage points in the median, but by 19 to 28 in copper, TiN and AuAl₂, and in an earlier test by 38 in VN."}, "notes": ["The spectrum is that of independent particles, without local fields or spin–orbit coupling. The free electrons' damping isn't calculated, but taken as 0.1 eV. The transitions between bands are smeared by 0.1 eV, and their lifetimes, which would smooth peaks and dips, are left out.", "A reflectance is a flat surface's at normal incidence, and the colour is that of its mirror reflection in daylight. They and ε are means over polarisations. The film is free-standing and has that mean ε, and the sunlight is AM1.5G. The sphere is far smaller than the wavelength, and a value for a range is a mean over photon energy. The dip is the lowest clear local minimum from 390 to 750 nm, and its place is only rough.", "r²SCAN puts the filled d bands of Cu too high, so any transitions from them begin too low, in a true metal by some tenths of an eV.", "The lowest plasmon is taken as the first energy at which ε₁ rises through zero with an ε₂ under 2, or under 5 if that zero is sharp. The strongest peak of energy loss can lie far higher. Over 8 eV ε₁ often grazes zero, so the plasmon can be many eV wide, and another zero could have counted. Its energy hasn't been tested against measurement."], "structure": {"cell": {"a": 7.434, "c": 4.033}, "sites": [["Y", "2c", "1/3", "2/3", 0], ["Cu", "3g", 0.3649, 0, 0.5], ["Ga", "3f", 0.1967, 0, 0], ["Ga", "3g", 0.6872, 0, 0.5]], "relaxed_in": "r²SCAN", "starting_structure": "a calculated one from the Alexandria database"}, "values": {"unscreened_plasma_energy_of_free_electrons_eV": 4.12, "least_unscreened_plasma_energy_over_polarisations_eV": 3.38, "polarisation_of_plasmon_and_onset": "along c", "lowest_plasmon_eV": 14.2, "interband_onset_eV": null, "reflectance_percent": {"450 nm": 53, "550 nm": 52, "633 nm": 53, "650 nm": 54}, "permittivity_at_633_nm": {"ε1": 0.42, "ε2": 20}, "dip_in_reflectance": {"wavelength_nm": 490, "reflectance_percent": 50}, "interband_ε2": {"0.5 eV": 79, "0.75 eV": 59, "1 eV": 37, "1.25 eV": 20, "1.5 eV": 19, "2 eV": 19, "3 eV": 20, "5 eV": 7.0}, "colour_CIELAB": {"L*": 77, "a*": 1, "b*": -1, "C*": 1}, "sunlight_absorbed_by_an_opaque_piece_percent": 41, "daylight_through_a_10_nm_film_percent": 23, "width_of_hyperbolic_range_eV": 0.0, "absorption_of_a_small_sphere_in_water_um2_per_um3": {"400 to 700 nm": 12, "700 to 1350 nm": 5.9}, "mean_interband_ε2_from_800_to_2500_nm": 41}, "ground_state": {"method": "r²SCAN", "program": "dft", "energy_above_hull_meV_per_atom": 57, "magnetic_order": "none"}, "notes_on_the_results": {"notes": ["The free electrons' plasma energy is 4.12 eV (3.4 across c and 5.3 along c). The plasmon is given for light polarised along c, where the crystal conducts best. That polarisation's ε₁ first rises through zero at 1.63 eV, but with an ε₂ of 15 that is too damped to count as a plasmon. The lowest zero that is sharp, or has little loss, is the plasmon at 14.20 eV.", "For light polarised along c, the ε₂ of the transitions between bands is already over 1 at 0.3 eV, the lowest energy that is looked at, so no onset is given. A clear window, in which it stays under 1 just above the plasmon, is looked for only where the plasmon lies under 5 eV.", "At 633 nm, by axis, ε is 3.1 + 18i across c and −4.9 + 24i along c. Depending on the polarisation, it reflects 49% across c and 61% along c, a contrast of 12 points.", "The absorption of a small sphere of it in water has no strong, clear peak between 0.5 and 5 eV, but rises to 72 μm² per μm³ by 5 eV. The sphere's plasmon needs ε₁ near −3.5 and a small ε₂.", "From 1.88 eV to 2.42 eV, ε₁ is negative for one polarisation and positive for another, and that is the widest of several such stretches. But to count as hyperbolic it has to be larger in size than ε₂ in both, and no such range is 0.05 eV wide. Within that stretch it comes nearest at 2.08 eV, where ε is 6.1 + 17i across c and −5.9 + 19i along c."]}, "run_times": {"this_property": ["r²SCAN single point with independent-particle optics (11 atoms, 396 k-points, 149 bands, k·p interpolation between the k-points): 1.9 min on 4 vCPUs (AMD EPYC)."]}}